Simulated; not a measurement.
{"formula": "CsPb2GaF8", "space_group": "P-1", "property": "band gap", "method": {"name": "HSE06, without phonons or spin–orbit coupling, but for the values that name the coupling", "program": "dft", "known_error": "In our tests on ten halides of Tl or Pb, HSE06 without spin–orbit coupling missed the measured gap by 0.3 eV on average, either way."}, "notes": ["The change that spin–orbit coupling makes to the gap is from HSE06 made self-consistent with it.", "In our tests on five halides of Tl or Pb, HSE06's gap with the coupling was 0.4 to 1.0 eV narrower than the measured one.", "Coordinates of k are in the reciprocal axes of the conventional cell."], "structure": {"cell": {"a": 5.268, "b": 5.542, "c": 7.574, "alpha": 84.32, "beta": 67.7, "gamma": 84.28}, "sites": [["Cs", "1a", 0, 0, 0], ["Pb", "2i", 0.402, 0.4793, 0.2761], ["Ga", "1b", 0, 0, 0.5], ["F", "2i", 0.0676, 0.2715, 0.6055], ["F", "2i", 0.2187, 0.7878, 0.6018], ["F", "2i", 0.2415, 0.4925, 0.0352], ["F", "2i", 0.3198, 0.0612, 0.2709]], "relaxed_in": "r²SCAN", "starting_structure": "a calculated one from the Alexandria database"}, "values": {"band_gap_eV": 5.72, "gap_type": "direct", "valence_top_at": "zone-boundary point k = (0, 0.5, 0)", "conduction_bottom_at": "zone-boundary point k = (0, 0.5, 0)", "least_direct_gap_eV": 5.72, "band_gap_with_spin_orbit_eV": 5.4, "least_direct_gap_with_spin_orbit_eV": 5.4}, "ground_state": {"method": "r²SCAN", "program": "dft", "energy_above_hull_meV_per_atom": 41, "band_gap_eV": 4.88, "band_gap_with_spin_orbit_eV": 4.56, "magnetic_order": "none"}, "run_times": {"this_property": ["HSE06 single point with band energies, 2 runs (12 atoms): 8 s (18 k-points, bands at 2 k-points) and 13 s (32 k-points, bands at 5 k-points) on 16 vCPUs (Intel Xeon).", "HSE06+SOC single point with band energies (12 atoms, 18 k-points, bands at 2 k-points): 52 s on 16 vCPUs (Intel Xeon).", "Together these used 19 vCPU-minutes."]}}